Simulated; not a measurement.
{"formula": "Zr3ZnS", "space_group": "Cmcm", "property": "plasma frequency and Fermi velocity", "method": {"name": "r²SCAN", "program": "The DFT code and BoltzTraP2 26.3.1", "known_error": "In our tests on 28 metals, its plasma frequencies missed the measured ones by 13% in the median and were mostly too high, most of all in the magnets Fe and FeSn, at 1.7 and 2.6 times the measured."}, "notes": ["BoltzTraP2 interpolated the bands from 1292 irreducible k-points. The sums over the Fermi surface are at 300 K, without spin–orbit coupling. The plasma frequency is Drude's, unscreened. All electrons are taken to have one mean free path λ, which isn't calculated. Correlations that make electrons heavier are left out."], "values": {"plasma_frequency_eV": 3.04, "rms_fermi_velocity_1e5_m_per_s": 2.87, "resistivity_times_mean_free_path_1e-16_ohm_m2": 16.4, "lowest_plasma_frequency_eV": 2.36, "highest_plasma_frequency_eV": 4.06, "resistivity_times_mean_free_path_along_best_axis_1e-16_ohm_m2": 9.65, "resistivity_times_mean_free_path_along_worst_axis_1e-16_ohm_m2": 25.6}, "structure": {"cell": {"a": 3.58, "b": 11.689, "c": 9.414}, "sites": [["Zr", "4c", 0, 0.0637, 0.25], ["Zr", "8f", 0, 0.3553, 0.0637], ["Zn", "4c", 0, 0.7434, 0.25], ["S", "4a", 0, 0, 0]], "relaxed_in": "r²SCAN", "starting_structure": "a calculated one from the Open Quantum Materials Database"}, "ground_state": {"method": "r²SCAN", "program": "dft", "energy_above_hull_meV_per_atom": 8, "magnetic_order": "none"}, "notes_on_the_results": {"notes": ["The plasma frequency is 4.06 eV along a, 2.37 along b and 2.36 along c, with a root mean square of 3.04. On their own k-mesh, these sums have 0.84 states per eV and atom at the Fermi level.", "The resistivity times λ is 9.65 × 10⁻¹⁶ Ω m² along a, 24.7 along c and 25.6 along b, with a harmonic mean of 16.4."]}, "run_times": {"this_property": ["r²SCAN single point with band energies, 7 runs (10 atoms, 288 k-points): from 11 s (bands at 88 k-points) to 30 s (bands at 1,292 k-points) on 16 vCPUs (AMD EPYC), summing to 2.1 min.", "BoltzTraP2, band interpolation and Boltzmann transport, 4 runs (10 atoms, 7 bands): from 3 s (88 irreducible k-points) to 9 s (1,292 irreducible k-points) on 4 vCPUs (Intel Xeon), summing to 20 s.", "Together these used 36 vCPU-minutes."]}}